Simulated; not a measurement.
{"material": "amorphous Si₀.₇Ge₀.₃O₂ on Si", "family": "amorphous insulators on silicon, germanium and other cubic channels", "design": {"channel": "Si", "host": "Si", "guest": "Ge", "share": 0.3, "nitrogen": 0}, "what": "one cell of amorphous Si₀.₇Ge₀.₃O₂", "formula": "Ge12O80Si28", "method": "Quenched from the melt with the learned potential PET-MAD, which also gave the vibrations, and relaxed with its cell in r²SCAN (our DFT code). The gap with vibrations is from one snapshot, so its difference from the gap at rest is noisy. A gap is at Γ. It passes over one filled level for every 20 anions, and up to as many empty ones that are spread over fewer than ten atoms. The optical permittivity is from r²SCAN in VASP.", "check_against_measurements": {"summary": "This method failed its check, against internal photoemission from one group on 12 channels and photoemission from seven groups on silicon. Between channels, a change in the insulator's conduction edge over the channel's valence edge was 0.68 eV off (root mean square), where 0.5 was allowed and predicting no change gives 0.70. A change of insulator was 0.69 eV off for electrons, against 0.64, and 0.87 for holes, against 0.92. Without silica, both were about twice as far off as predicting no change. Against internal photoemission, the conduction edges of insulators other than silica lay 0.5 eV too low on silicon, on average, and 0.5 eV too high on germanium. Barriers for holes were 0.7 eV too high on average, and Al₂O₃'s and HfO₂'s on silicon 0.9 to 2.3 eV too high. Nine of the alloy channels weren't compared, SiGe among them. The channel's gap, which the barrier for electrons subtracts, is unchecked, as are the density, the permittivity and the bonds.", "properties": {}}, "caveats": ["By our own rule, a cell is partly crystallised if its cations' strongest Bragg peak is over half a perfect crystal's. Glassy ones have 0.15 to 0.4 of it, and some lie between.", "The hybrid's gaps of these glasses can miss those of real films by about 2 eV either way. Silica's is 9.9 eV against a measured 8.9 (Afanas'ev and Stesmans, 2000)."], "quench_ps": 13.8, "partly_crystallised": false, "density_g_cm3": 2.795, "optical_permittivity_zz": 2.335, "gap_ev": {"r2scan": 4.986, "hse06": 6.218, "dielectric_dependent_pbe0": 8.931, "dielectric_dependent_pbe0_with_vibrations": 7.85}, "cations": {"Ge": {"anions_around": 4.083, "median_bond_angstrom": 1.746}, "Si": {"anions_around": 4.0, "median_bond_angstrom": 1.623}}, "largest_force_left_ev_angstrom": 0.027, "structure_from_learned_potential": {"lattice_angstrom": [[12.013, 0.0, 0.0], [0.0, 12.013, 0.0], [0.0, 0.0, 12.013]], "sites_fractional": [["O", 0.6281, 0.3128, 0.7041], ["O", 0.679, 0.6714, 0.0054], ["O", 0.5665, 0.0881, 0.0924], ["O", 0.2762, 0.9451, 0.6201], ["O", 0.0008, 0.5276, 0.2342], ["O", 0.9001, 0.4901, 0.4287], ["O", 0.1692, 0.9923, 0.1423], ["Si", 0.0132, 0.8173, 0.3851], ["O", 0.4566, 0.685, 0.9538], ["O", 0.7503, 0.2275, 0.886], ["O", 0.7162, 0.8432, 0.394], ["O", 0.9521, 0.1082, 0.8729], ["O", 0.3313, 0.3814, 0.6925], ["O", 0.3239, 0.7397, 0.2704], ["Si", 0.3345, 0.7281, 0.6824], ["O", 0.6447, 0.9176, 0.7146], ["Si", 0.5003, 0.9887, 0.4327], ["Si", 0.3334, 0.0644, 0.5922], ["O", 0.0806, 0.4776, 0.0354], ["O", 0.1086, 0.2852, 0.6696], ["O", 0.0806, 0.9724, 0.7341], ["Si", 0.4405, 0.4637, 0.1934], ["Si", 0.4859, 0.0034, 0.0249], ["Ge", 0.6297, 0.4336, 0.622], ["Si", 0.8019, 0.6264, 0.9712], ["O", 0.3338, 0.6018, 0.7262], ["Si", 0.1091, 0.2053, 0.5613], ["O", 0.7874, 0.0533, 0.0052], ["O", 0.758, 0.1858, 0.1945], ["Ge", 0.9153, 0.0263, 0.4943], ["Ge", 0.2188, 0.3178, 0.7602], ["Si", 0.9868, 0.7558, 0.8912], ["O", 0.1903, 0.2862, 0.2252], ["O", 0.1359, 0.2706, 0.4443], ["O", 0.2681, 0.9896, 0.8373], ["O", 0.1622, 0.417, 0.8465], ["Ge", 0.7051, 0.0696, 0.1238], ["O", 0.842, 0.0385, 0.3675], ["O", 0.6429, 0.7422, 0.5814], ["O", 0.0796, 0.0831, 0.3459], ["Si", 0.8897, 0.2108, 0.1695], ["O", 0.928, 0.7119, 0.3756], ["Ge", 0.5611, 0.7515, 0.0287], ["O", 0.1462, 0.6587, 0.1794], ["O", 0.0019, 0.8891, 0.9132], ["Ge", 0.8383, 0.4732, 0.7599], ["O", 0.4539, 0.9189, 0.3275], ["O", 0.97, 0.522, 0.7262], ["O", 0.2934, 0.0963, 0.2917], ["Si", 0.8725, 0.619, 0.4543], ["Si", 0.194, 0.4568, 0.9712], ["O", 0.3848, 0.9671, 0.1102], ["Ge", 0.9043, 0.4405, 0.2867], ["Ge", 0.6596, 0.4826, 0.3575], ["O", 0.7148, 0.9558, 0.2134], ["O", 0.4034, 0.1012, 0.702], ["O", 0.9876, 0.9022, 0.4865], ["O", 0.5029, 0.4995, 0.6353], ["Si", 0.3493, 0.0969, 0.8274], ["O", 0.2729, 0.2076, 0.8389], ["O", 0.2835, 0.5585, 0.9695], ["Si", 0.4052, 0.4885, 0.7283], ["Si", 0.1922, 0.6769, 0.4882], ["O", 0.3262, 0.5285, 0.2178], ["O", 0.7362, 0.5215, 0.6651], ["O", 0.9916, 0.1344, 0.5562], ["O", 0.7944, 0.9821, 0.5637], ["Si", 0.2934, 0.2856, 0.1357], ["Ge", 0.0509, 0.0059, 0.2248], ["O", 0.8432, 0.3301, 0.7274], ["O", 0.0184, 0.7316, 0.7591], ["O", 0.758, 0.4491, 0.2595], ["O", 0.733, 0.1252, 0.7025], ["O", 0.0572, 0.6919, 0.9835], ["Si", 0.8505, 0.1601, 0.9484], ["O", 0.5338, 0.7096, 0.3918], ["O", 0.5345, 0.492, 0.2881], ["Ge", 0.4595, 0.78, 0.2856], ["O", 0.7298, 0.6227, 0.4207], ["Si", 0.2462, 0.6275, 0.2616], ["O", 0.7949, 0.5125, 0.8933], ["O", 0.6189, 0.0423, 0.3959], ["Si", 0.9755, 0.9837, 0.8218], ["O", 0.1361, 0.7783, 0.4193], ["O", 0.9558, 0.0925, 0.162], ["O", 0.5552, 0.8919, 0.9885], ["O", 0.2177, 0.5885, 0.3901], ["O", 0.4583, 0.7838, 0.7023], ["Si", 0.7248, 0.9717, 0.3472], ["O", 0.8577, 0.9507, 0.7649], ["O", 0.4547, 0.4814, 0.8543], ["Si", 0.6517, 0.7386, 0.4475], ["O", 0.4462, 0.0747, 0.9171], ["Si", 0.0009, 0.6381, 0.6647], ["O", 0.4113, 0.076, 0.4831], ["O", 0.4078, 0.3324, 0.1929], ["O", 0.2241, 0.1375, 0.5729], ["O", 0.8982, 0.2489, 0.0393], ["O", 0.5189, 0.9064, 0.5362], ["O", 0.0038, 0.8756, 0.2636], ["O", 0.8783, 0.6037, 0.0796], ["Si", 0.2081, 0.9229, 0.7369], ["Si", 0.7551, 0.9933, 0.691], ["Si", 0.4182, 0.5556, 0.9625], ["Ge", 0.1817, 0.1887, 0.3322], ["O", 0.2634, 0.358, 0.0298], ["Ge", 0.0299, 0.5984, 0.1012], ["O", 0.8555, 0.7239, 0.8952], ["O", 0.8955, 0.6606, 0.5793], ["O", 0.2364, 0.7916, 0.7516], ["O", 0.304, 0.7204, 0.5502], ["O", 0.4807, 0.5011, 0.0703], ["O", 0.3084, 0.1609, 0.0886], ["Si", 0.7373, 0.2484, 0.754], ["Si", 0.5649, 0.8373, 0.6406], ["O", 0.9348, 0.2996, 0.2603], ["O", 0.6466, 0.4053, 0.4779], ["Si", 0.2903, 0.0492, 0.1621], ["O", 0.1084, 0.6278, 0.5832], ["O", 0.5435, 0.7482, 0.173]]}, "structure_after_r2scan": {"lattice_angstrom": [[11.758, -0.068, -0.099], [-0.068, 12.222, -0.303], [-0.099, -0.303, 12.155]], "sites_fractional": [["O", 0.6375, 0.3164, 0.7097], ["O", 0.6679, 0.6743, 0.9904], ["O", 0.5679, 0.0861, 0.0923], ["O", 0.2719, 0.942, 0.6143], ["O", 0.9875, 0.5156, 0.217], ["O", 0.9082, 0.4956, 0.4266], ["O", 0.1678, 0.9837, 0.1428], ["Si", 0.0191, 0.818, 0.3891], ["O", 0.439, 0.6867, 0.9654], ["O", 0.7611, 0.2289, 0.8905], ["O", 0.7181, 0.8402, 0.3844], ["O", 0.9599, 0.1063, 0.8812], ["O", 0.3336, 0.3888, 0.6913], ["O", 0.324, 0.7248, 0.262], ["Si", 0.34, 0.7288, 0.6835], ["O", 0.6407, 0.931, 0.7081], ["Si", 0.4933, 0.9823, 0.4295], ["Si", 0.333, 0.0584, 0.5919], ["O", 0.0561, 0.4864, 0.0142], ["O", 0.1111, 0.2907, 0.665], ["O", 0.0757, 0.9658, 0.7329], ["Si", 0.4319, 0.4585, 0.1921], ["Si", 0.4871, 0.0042, 0.0164], ["Ge", 0.6346, 0.4319, 0.6281], ["Si", 0.7973, 0.6368, 0.9673], ["O", 0.3385, 0.6087, 0.7318], ["Si", 0.1149, 0.2053, 0.5599], ["O", 0.788, 0.0551, 0.0052], ["O", 0.7604, 0.1815, 0.2022], ["Ge", 0.9161, 0.026, 0.4955], ["Ge", 0.2251, 0.3194, 0.7568], ["Si", 0.9878, 0.7603, 0.8955], ["O", 0.1849, 0.279, 0.2285], ["O", 0.1572, 0.2634, 0.4487], ["O", 0.267, 0.0009, 0.8286], ["O", 0.161, 0.4128, 0.8441], ["Ge", 0.7085, 0.0666, 0.1254], ["O", 0.8417, 0.0332, 0.3699], ["O", 0.6473, 0.7525, 0.5723], ["O", 0.0943, 0.0764, 0.3501], ["Si", 0.8952, 0.2052, 0.1811], ["O", 0.932, 0.7127, 0.3817], ["Ge", 0.5546, 0.7573, 0.0254], ["O", 0.1349, 0.6525, 0.1836], ["O", 0.0045, 0.8929, 0.9155], ["Ge", 0.8504, 0.4757, 0.7625], ["O", 0.4416, 0.9114, 0.3246], ["O", 0.9804, 0.5262, 0.7221], ["O", 0.3065, 0.1022, 0.2784], ["Si", 0.8762, 0.6213, 0.4557], ["Si", 0.178, 0.4531, 0.9711], ["O", 0.3822, 0.971, 0.0951], ["Ge", 0.9026, 0.436, 0.2883], ["Ge", 0.6532, 0.4776, 0.363], ["O", 0.7156, 0.9541, 0.2084], ["O", 0.4127, 0.0935, 0.6985], ["O", 0.9944, 0.9078, 0.4874], ["O", 0.512, 0.5042, 0.6516], ["Si", 0.3569, 0.1014, 0.8215], ["O", 0.2898, 0.2167, 0.8313], ["O", 0.2732, 0.5502, 0.9825], ["Si", 0.4071, 0.4953, 0.7355], ["Si", 0.1948, 0.6777, 0.4891], ["O", 0.3114, 0.5134, 0.2198], ["O", 0.7494, 0.5163, 0.664], ["O", 0.9919, 0.1404, 0.5493], ["O", 0.7979, 0.982, 0.5664], ["Si", 0.2779, 0.2811, 0.1294], ["Ge", 0.0535, 0.9984, 0.2306], ["O", 0.8566, 0.3331, 0.74], ["O", 0.021, 0.7328, 0.7652], ["O", 0.7516, 0.4363, 0.2678], ["O", 0.7428, 0.1319, 0.7027], ["O", 0.0534, 0.6995, 0.9897], ["Si", 0.8564, 0.1589, 0.9553], ["O", 0.535, 0.7076, 0.3816], ["O", 0.5249, 0.4841, 0.2924], ["Ge", 0.4586, 0.7755, 0.2794], ["O", 0.731, 0.6221, 0.42], ["Si", 0.2385, 0.6185, 0.261], ["O", 0.8014, 0.5207, 0.8916], ["O", 0.615, 0.0324, 0.394], ["Si", 0.9765, 0.9822, 0.8261], ["O", 0.1439, 0.7807, 0.4261], ["O", 0.9575, 0.0866, 0.1745], ["O", 0.5529, 0.8913, 0.9799], ["O", 0.211, 0.5889, 0.3884], ["O", 0.4653, 0.7876, 0.7009], ["Si", 0.7233, 0.966, 0.3419], ["O", 0.8535, 0.9542, 0.7699], ["O", 0.4486, 0.486, 0.8629], ["Si", 0.6549, 0.7396, 0.44], ["O", 0.453, 0.0768, 0.9127], ["Si", 0.0043, 0.6417, 0.6662], ["O", 0.4036, 0.0699, 0.4801], ["O", 0.4016, 0.3287, 0.1752], ["O", 0.2239, 0.1341, 0.5888], ["O", 0.9068, 0.2413, 0.0543], ["O", 0.5107, 0.9034, 0.5305], ["O", 0.0085, 0.8707, 0.269], ["O", 0.8669, 0.6243, 0.0817], ["Si", 0.2077, 0.9243, 0.7313], ["Si", 0.7569, 0.0006, 0.6911], ["Si", 0.4094, 0.5573, 0.9725], ["Ge", 0.1919, 0.1846, 0.3308], ["O", 0.2294, 0.3524, 0.035], ["Ge", 0.0177, 0.6015, 0.0973], ["O", 0.8524, 0.7314, 0.8956], ["O", 0.8962, 0.6629, 0.5821], ["O", 0.2413, 0.7978, 0.7481], ["O", 0.3128, 0.7137, 0.5516], ["O", 0.4751, 0.5083, 0.0786], ["O", 0.2894, 0.1575, 0.0768], ["Si", 0.748, 0.2529, 0.7608], ["Si", 0.5654, 0.8436, 0.6333], ["O", 0.9384, 0.2964, 0.2741], ["O", 0.6393, 0.4079, 0.4824], ["Si", 0.288, 0.0504, 0.1508], ["O", 0.1115, 0.6346, 0.5838], ["O", 0.5483, 0.7616, 0.1687]]}, "run_times": ["r²SCAN and HSE06 on the channel's crystal in our DFT code (8 atoms): 26 s on 16 vCPUs (Intel Xeon).", "melt, quench and vibrations of the glass with PET-MAD, 6 runs (120 atoms): 1,180 to 2,224 s each on 4 vCPUs (AMD EPYC, Intel Xeon).", "r²SCAN relaxation of the glass in our DFT code, 6 runs (120 atoms): 95 to 246 s each on 16 vCPUs (AMD EPYC, Intel Xeon).", "levels of the glass in our DFT code, once with HSE06 and twice with dielectric-dependent PBE0, 6 runs (120 atoms): 286 to 622 s each on 16 vCPUs (AMD EPYC).", "melt and quench of the insulator on the channel with PET-MAD, 10 runs (233 atoms): 927 to 1,444 s each on 16 vCPUs (AMD EPYC).", "r²SCAN relaxation of the stack in our DFT code, 10 runs (233 atoms): 106 to 284 s each on 16 vCPUs (AMD EPYC, Intel Xeon)."]}